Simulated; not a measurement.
{"formula": "C14H14F3NO3", "space_group": "P-1", "property": "effective masses", "method": {"name": "r²SCAN+rVV10 without spin–orbit coupling or phonons, as the bare bands' conductivity masses, averaged over each edge's carriers at 300 K", "program": "The DFT code and BoltzTraP2 26.3.1"}, "notes": ["A carrier's mass is the harmonic mean over directions.", "The distance to the next band is the least at one k-point, among the states within 0.1 eV of the edge.", "A density-of-states mass gives the effective density of states at 300 K, and can lie under the conductivity mass where a band isn't parabolic.", "Values are capped at 50 mₑ. A heavier mass is only rough, and the interpolation's noise can make it far too light.", "Coordinates of k are in the reciprocal axes of the conventional cell.", "The remaining notes are on the crystal's structure and ground state.", "In a crystal of molecules, the gap in r²SCAN+rVV10 was typically 35 to 45% narrower than by G₀W₀ in our tests."], "caution": "Some of these results are doubtful; see the notes after them.", "values": {"electron_mass_mₑ": 8.0, "electron_masses_by_direction_mₑ": {"at 11° from a": 3.7, "at 6° from [011]": 11, "at 15° from [01−1]": "over 50"}, "electron_density_of_states_mass_mₑ": 6.8, "effective_density_of_conduction_states_at_300_K_per_cm3": 4.4e+20, "conduction_bottom_at": "zone-boundary point k = (0.5, 0, 0)", "distance_to_the_next_conduction_band_eV": 0.15, "hole_mass_mₑ": 11, "hole_masses_by_direction_mₑ": {"at 5° from a": 4.3, "at 11° from the normal to the ab plane": 35, "at 19° from the normal to the ac plane": "over 50"}, "hole_density_of_states_mass_mₑ": 9.6, "effective_density_of_valence_states_at_300_K_per_cm3": 7.5e+20, "valence_top_at": "near k = (−0.03, 0.28, 0.09)", "distance_to_the_next_valence_band_eV": 0.13}, "structure": {"cell": {"a": 7.663, "b": 9.74, "c": 9.948, "alpha": 117.91, "beta": 88.4, "gamma": 105.01}, "sites": [["C", "2i", -0.0004, 0.2384, 0.2707], ["C", "2i", 0.0487, 0.7966, 0.877], ["C", "2i", 0.0344, 0.3143, 0.0726], ["C", "2i", 0.1486, 0.8446, 0.1666], ["C", "2i", 0.1304, 0.381, 0.3723], ["C", "2i", 0.168, 0.4563, 0.1705], ["C", "2i", 0.1662, 0.4036, 0.5233], ["C", "2i", 0.2153, 0.4893, 0.3174], ["C", "2i", 0.2863, 0.5254, 0.6433], ["C", "2i", 0.2938, 0.0742, 0.6032], ["C", "2i", 0.305, 0.5218, 0.7833], ["C", "2i", 0.3903, 0.1418, 0.7662], ["C", "2i", 0.4207, 0.6785, 0.6615], ["C", "2i", 0.4918, 0.2374, 0.1722], ["H", "2i", 0.0692, 0.8464, 0.6905], ["H", "2i", 0.1078, 0.9548, 0.2001], ["H", "2i", 0.0849, 0.3069, 0.5434], ["H", "2i", 0.1514, 0.9079, 0.9491], ["H", "2i", 0.1691, 0.8307, 0.2665], ["H", "2i", 0.2346, 0.5395, 0.1293], ["H", "2i", 0.2745, 0.8507, 0.1127], ["H", "2i", 0.2309, 0.4279, 0.8096], ["H", "2i", 0.319, 0.6002, 0.389], ["H", "2i", 0.3442, 0.2132, 0.1609], ["H", "2i", 0.355, 0.7566, 0.6437], ["H", "2i", 0.4659, 0.6668, 0.9925], ["H", "2i", 0.475, 0.8762, 0.8981], ["H", "2i", 0.4781, 0.3479, 0.4196], ["O", "2i", -0.0068, 0.2953, 0.933], ["O", "2i", 0.3735, 0.0448, 0.8161], ["O", "2i", 0.4688, 0.2906, 0.8292], ["N", "2i", 0.4271, 0.6475, 0.8833], ["F", "2i", 0.1381, 0.1186, 0.6154], ["F", "2i", 0.2464, 0.9115, 0.5232], ["F", "2i", 0.3937, 0.1294, 0.5164]], "relaxed_in": "r²SCAN+rVV10", "starting_structure": "a measured one from the Crystallography Open Database"}, "ground_state": {"method": "r²SCAN+rVV10", "program": "dft", "energy_above_hull_meV_per_atom": 262, "magnetic_order": "none"}, "notes_on_the_results": {"notes": ["Electrons, whose edge lies at the zone-boundary point k = (0.5, 0, 0): 3.70 mₑ at 11° from a, 11.1 at 6° from [011] and 72 at 15° from [01−1], with a harmonic mean of 8.03. Their density-of-states mass, with all bands and valleys, is 6.76 mₑ. At the edge's own wavevector, the next band lies 0.40 eV higher. Among the states within 0.1 eV of the edge, that vertical distance falls to about 0.15 eV.", "Holes, whose edge lies at a point near k = (−0.03, 0.28, 0.09): 4.31 mₑ at 5° from a, 35.4 at 11° from the normal to the ab plane and 140 at 19° from the normal to the ac plane, with a harmonic mean of 11.2. Their density-of-states mass, with all bands and valleys, is 9.60 mₑ. At the edge's own wavevector, the next band lies 0.28 eV lower. Among the states within 0.1 eV of the edge, that vertical distance falls to about 0.13 eV.", "HSE06 puts the valence top at zone-boundary point k = (0, 0.5, 0), so the holes' masses may differ from these.", "The remaining notes are on the crystal's structure and ground state.", "Its volume ends 9% smaller than in the measured structure from which it began. The calculation leaves out thermal and zero-point expansion."], "on_the_method": {"known_error": "We have no test on crystals of molecules or on bands as narrow as its electrons' and holes', whose masses depend strongly on the functional, and whose real carriers often hop as small polarons."}}, "run_times": {"this_property": ["r²SCAN+rVV10 single point with band energies, 6 runs (70 atoms, 18 k-points): from 15 s (bands at 1 k-point) to 99 s (bands at 292 k-points) on 16 vCPUs (Intel Xeon), summing to 5.3 min.", "BoltzTraP2, band interpolation and Boltzmann transport (70 atoms, 4 bands, 377 irreducible k-points): 5 s on 4 vCPUs (AMD EPYC).", "Together these used 85 vCPU-minutes."]}}